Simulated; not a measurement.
{"formula": "MoO3", "space_group": "P6_3", "property": "band gap under pressure", "method": {"name": "r²SCAN, from cells of slightly less and more volume with the shape and atoms relaxed, at 0 K", "program": "dft", "known_error": "In our tests of r²SCAN on nine mostly stiff crystals without moments, the gap's dE/d ln V was on average 1.0 eV from the measured one and its dE/dP 7 meV per GPa, though a soft crystal's error per GPa can be many times that."}, "notes": ["The remaining notes are on the crystal's structure and ground state.", "The gap in r²SCAN is typically 20 to 30% too narrow, by our tests."], "caution": "Some of these results are doubtful; see the notes after them.", "structure": {"cell": {"a": 4.937, "c": 4.629}, "sites": [["Mo", "2b", "1/3", "2/3", 0], ["O", "6c", 0.0007, 0.3733, 0.8224]], "relaxed_in": "r²SCAN", "starting_structure": "a calculated one from the Alexandria database"}, "values": {"gap_slope_with_pressure_meV_per_GPa": 10.2, "gap_slope_with_log_volume_eV": -0.8, "least_direct_gap_slope_with_log_volume_eV": 0.15, "hydrostatic_bulk_modulus_GPa": 78.0}, "ground_state": {"method": "r²SCAN", "program": "dft", "energy_above_hull_meV_per_atom": 52, "band_gap_eV": 2.65, "magnetic_order": "none"}, "notes_on_the_results": {"notes": ["With 2% less and more volume (steps of 0.02 in ln V), and the shape and atoms relaxed, the pressure changes by +1.63 and −1.49 GPa, which is a bulk modulus of 78.0 GPa. Each 1% of volume changes a by 0.37% and c by 0.27%.", "The r²SCAN gap changes by +20 meV when squeezed and by −12 meV when stretched, so dE/d ln V is −0.80 eV and dE/dP is 10.2 meV per GPa. The two sides differ, so that slope is rough.", "The least direct gap changes by 0 meV when squeezed and by +6 meV when stretched, so its dE/d ln V is 0.15 eV and its dE/dP is −1.9 meV per GPa. The two sides differ, so that slope is rough.", "A slope of under 1 eV in the volume is within the method's error, so even its sign is unsure.", "The remaining notes are on the crystal's structure and ground state.", "The crystal lies 52 meV per atom above another structure of this formula, one from the Materials Project in space group P2_1/c.", "Another structure of this formula, a measured one (COD 9014987) in space group Pnma, lies 24 meV per atom below the crystal."]}, "run_times": {"this_property": ["r²SCAN relaxation in a fixed cell, 5 runs (8 atoms, 8×8×8 k-mesh): from 5 s (1 step) to 10 s (5 steps) on 16 vCPUs (AMD EPYC), summing to 39 s.", "r²SCAN single point with band energies, 3 runs (8 atoms, 5×5×5 k-mesh, bands at 48 k-points): 7 to 12 s each on 4 vCPUs (AMD EPYC), summing to 31 s.", "Together these used 12 vCPU-minutes."]}}